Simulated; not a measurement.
{"formula": "C8H9NO6", "space_group": "P-1", "property": "refractive index and optical absorption", "method": {"name": "r²SCAN+rVV10 by independent particles, moved to HSE06's gap, without excitons, local fields, phonons or spin–orbit coupling", "program": "dft", "known_error": "In our tests on three crystals of molecules or rare-gas atoms the refractive index was 6 to 9% too high, partly because their relaxed cells are denser than the measured ones."}, "notes": ["Local fields, which are strong in a molecule or a molecular ion, would lower the index most along its bonds, and can halve the birefringence, though they hardly changed a carbonate's.", "The onsets rest on HSE06's gap, which is too narrow in such crystals, and leave out excitons, which lower a real edge and so take back much of that error, or reverse it. In our two tests, that gap lay 0.3 and 0.4 eV above the measured edge of absorption.", "Coordinates of k are in the reciprocal axes of the conventional cell.", "The remaining notes are on the crystal's structure and ground state.", "In a crystal of molecules, the gap in r²SCAN+rVV10 was typically 35 to 45% narrower than by G₀W₀ in our tests."], "values": {"refractive_index_at_long_wavelengths": 1.7, "electronic_permittivity": 2.89, "refractive_index_at_589_nm": 1.74, "refractive_index_at_589_nm_by_polarisation": {"at 56° from a": 1.52, "at 29° from b": 1.78, "at 25° from c": 1.89}, "birefringence_at_long_wavelengths": 0.333, "birefringence_at_589_nm": 0.372, "abbe_number": 25, "onset_of_direct_absorption_at_1_per_μm_eV": 3.88, "onset_above_band_gap_eV": 0.05, "onset_of_direct_absorption_at_10_per_μm_eV": 4.17, "direct_absorption_at_589_nm_per_μm": 0, "efficiency_of_an_ideal_solar_cell_0.5_μm_thick_by_direct_absorption_percent": 0.1}, "structure": {"cell": {"a": 5.784, "b": 6.619, "c": 12.403, "alpha": 75.63, "beta": 80.53, "gamma": 68.13}, "sites": [["C", "2i", 0.0166, 0.2907, 0.359], ["C", "2i", 0.0348, 0.4801, 0.2816], ["C", "2i", 0.146, 0.2109, 0.453], ["C", "2i", 0.184, 0.766, 0.9588], ["C", "2i", 0.1855, 0.5817, 0.3019], ["C", "2i", 0.302, 0.3174, 0.4727], ["C", "2i", 0.4315, 0.964, 0.811], ["C", "2i", 0.4419, 0.7587, 0.9035], ["H", "2i", 0.0668, 0.4534, 0.7923], ["H", "2i", 0.1007, 0.7922, 0.6573], ["H", "2i", 0.1278, 0.2364, 0.0701], ["H", "2i", 0.1374, 0.0646, 0.5136], ["H", "2i", 0.2125, 0.7274, 0.2472], ["H", "2i", 0.3811, 0.0869, 0.6541], ["H", "2i", 0.4212, 0.5832, 0.4095], ["H", "2i", 0.4852, 0.1958, 0.9545], ["H", "2i", 0.5169, 0.6142, 0.864], ["O", "2i", 0.0368, 0.7642, 0.8893], ["O", "2i", 0.1309, 0.7701, 0.0571], ["O", "2i", 0.361, 0.9573, 0.7177], ["O", "2i", 0.3967, 0.2701, 0.0167], ["O", "2i", 0.429, 0.2565, 0.5572], ["O", "2i", 0.4942, 0.1121, 0.825], ["N", "2i", 0.3145, 0.4993, 0.394]], "relaxed_in": "r²SCAN+rVV10", "starting_structure": "a measured one from the Crystallography Open Database"}, "ground_state": {"method": "r²SCAN+rVV10", "program": "dft", "energy_above_hull_meV_per_atom": 171, "magnetic_order": "none"}, "notes_on_the_results": {"notes": ["Every transition is moved up by 0.81 eV, which makes the least direct gap 3.88 eV, as in HSE06. The band gap in HSE06 is 3.83 eV, and without phonons nothing is absorbed between the two.", "The transition across r²SCAN+rVV10's least direct gap, at the zone-boundary point k = (0.5, 0, 0.5), is weak: its Kane energy 2|p|²/m is 0.62 eV, as a mean over polarisations. The first transition at that point whose mean Kane energy is 1 eV or more lies 1.80 eV higher.", "Some polarisation reaches 1 per μm at 3.88 eV, and at 4.88 eV all of them do, a spread of 1.00 eV. The first polarisation lies at 50° from c and the last at 50° from a, 90° apart.", "Up to 11 eV, the mean ε₂, smoothed by 0.1 eV, has 5 peaks, of which the lowest in energy and the most prominent are 1.0 at 4.3 eV, 2.1 at 5.7 eV, 2.0 at 6.5 eV and 2.6 at 7.6 eV.", "The remaining notes are on the crystal's structure and ground state.", "Its volume ends 8% smaller than in the measured structure from which it began. The calculation leaves out thermal and zero-point expansion."]}, "run_times": {"this_property": ["HSE06 single point with band energies (48 atoms, 18 k-points, bands at 6 k-points): 22 s on 16 vCPUs (AMD EPYC).", "r²SCAN+rVV10 single point with independent-particle optics (48 atoms, 40 k-points, 20-point k-mesh for the optics, 191 bands, k·p interpolation between the k-points): 31 s on 16 vCPUs (AMD EPYC).", "r²SCAN+rVV10 single point with independent-particle optics (48 atoms, 40 k-points, 1 k-point for the optics, 66 empty bands): 17 s on 16 vCPUs (AMD EPYC).", "Together these used 19 vCPU-minutes."]}}